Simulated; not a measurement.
{"formula": "NaBaFe4As4", "space_group": "Cmmm", "property": "plasma frequency and Fermi velocity", "method": {"name": "r²SCAN", "program": "The DFT code and BoltzTraP2 26.3.1", "known_error": "In our tests on 28 metals, its plasma frequencies missed the measured ones by 13% in the median and were mostly too high, most of all in the magnets Fe and FeSn, at 1.7 and 2.6 times the measured."}, "notes": ["BoltzTraP2 interpolated the bands from 4186 irreducible k-points. The sums over the Fermi surface are at 300 K, without spin–orbit coupling. The plasma frequency is Drude's, unscreened. All electrons are taken to have one mean free path λ, which isn't calculated. Correlations that make electrons heavier are left out.", "These are the figures of the magnetic order that is given, and can change much with that order.", "The remaining notes are on the crystal's structure and ground state.", "In square sheets of Fe in tetrahedra, r²SCAN gives moments that are too large, and often a gap. Real crystals with such sheets are mostly metals, with smaller moments or, as in FeSe and LiFeAs, no magnetic order.", "r²SCAN can give a metal moments that are too large, or that the real one lacks, and can choose the wrong order."], "structure": {"cell": {"a": 5.694, "b": 13.47, "c": 5.379}, "sites": [["Na", "2a", 0, 0, 0], ["Ba", "2c", 0.5, 0, 0.5], ["Fe", "8m", 0.25, 0.25, 0.2636], ["As", "4i", 0, 0.3526, 0], ["As", "4j", 0, 0.138, 0.5]], "relaxed_in": "r²SCAN", "starting_structure": "a calculated one from the Materials Project"}, "values": {"plasma_frequency_eV": 1.66, "rms_fermi_velocity_1e5_m_per_s": 2.13, "resistivity_times_mean_free_path_1e-16_ohm_m2": 44.5, "lowest_plasma_frequency_eV": 1.29, "highest_plasma_frequency_eV": 2.0, "resistivity_times_mean_free_path_along_best_axis_1e-16_ohm_m2": 32.1, "resistivity_times_mean_free_path_along_worst_axis_1e-16_ohm_m2": 81.4}, "ground_state": {"method": "r²SCAN", "program": "dft", "energy_above_hull_meV_per_atom": 0, "magnetic_order": "antiferromagnetic"}, "notes_on_the_results": {"notes": ["The plasma frequency is 2.00 eV along a, 1.61 along c and 1.29 along b, with a root mean square of 1.66. On their own k-mesh, these sums have 0.48 states per eV and atom at the Fermi level.", "The resistivity times λ is 32.1 × 10⁻¹⁶ Ω m² along a, 41.8 along c and 81.4 along b, with a harmonic mean of 44.5."]}, "run_times": {"this_property": ["r²SCAN single point with band energies, 24 runs (20 atoms, 320 k-points, spin-polarised): from 28 s (bands at 52 k-points) to 3.4 min (bands at 418 k-points) on 16 vCPUs, summing to 37 min.", "BoltzTraP2, band interpolation and Boltzmann transport, 5 runs (20 atoms): from 2 s (14 bands, 102 irreducible k-points) to 19 s (14 bands, 1,615 irreducible k-points) on 4 vCPUs (AMD EPYC), summing to 32 s.", "BoltzTraP2, band interpolation and Boltzmann transport (20 atoms, 14 bands, 4,186 irreducible k-points): 48 s on 32 vCPUs (AMD EPYC).", "Together these used 10 vCPU-hours."]}}